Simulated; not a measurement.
{"reaction": "[Pt(OH)₃(H₂O)₃]⁺ + 2 H⁺ + 2 e⁻ ⇌ [Pt(OH)(H₂O)₃]⁺ + 2 H₂O", "what": "Reduction of Pt(IV) with only water's ligands, at a net charge of +1, to Pt(II), with a proton for each electron", "about": "An equilibrium in water at 25 °C and infinite dilution, of the sort that decides what wet etches, cleans and polishes dissolve and keep in solution. A complex here has one central atom, and is given in its lowest form found, with whatever number of bound waters that has. Ions and ligands are crossed to fill series, so many of these species would really precipitate, polymerise or react further, or form too slowly to be seen, and none of that is considered.", "series": ["Reduction of M(IV) with only water's ligands, at a net charge of +1, to M(II), with a proton for each electron", "Reduction of Pt(IV) with only water's ligands, at a net charge of q, to Pt(II), with a proton for each electron"], "method": {"solvent": "There are two models of the water, both inside a continuum. The fuller one gives each solute 12 explicit outer waters, beyond any that are bound to its centre. The other has no outer waters. The continuum has no hydrogen bonds, and hydrates small or highly charged ions too weakly, so without outer waters a reaction that neutralises charge is often too favourable by many powers of ten.", "structures": "The learned potential OrbMol-v2, with a cheap continuum and corrections from DFT, searched the number of bound waters, the donors, the protons' places, the shape and the conformation. The lowest forms were then relaxed in B3LYP-D4 by PySCF, in C-PCM water with SMD's radii, with def2-SVP on H to F, def2-TZVP on heavier atoms (less the main groups' f functions), and diffuse functions on N, chalcogens and halogens. They were ranked by their free energy in ωB97M-V, the main method, less 8 kJ/mol for each bound water, which is our estimate of its gain from outer waters. The lowest was given outer waters, as were any close second and any likely form with one or two more bound waters, which may last only among outer ones. The lowest of those was then taken, by that method and the potential's vibrations, or by DFT's own where those were in doubt. It's used in every method. The model with no outer waters uses the form from which that cluster was begun, which needn't be its own lowest. Except under its clusters, a species is described below as it is with no outer waters.", "outer_waters": "The learned potential searched about 250 arrangements of the outer waters on that form, and B3LYP-D4 relaxed the whole of the likeliest cluster in which the solute keeps its protons and ligands. Its vibrations are from one-sided differences of DFT's forces, less the potential's estimate of their anharmonic error. A solute X has the chemical potential of X(H₂O)₁₂, less that of (H₂O)₁₂ at a twelfth of the liquid's concentration. One minimum so stands for the liquid's many arrangements. Bound waters may come off as it relaxes, which leaves more than 12 outer ones, and those further ones are subtracted at water's own chemical potential. The solute's conformation isn't searched again among the waters, so it may keep an inner hydrogen bond that they would really open. A free ligand, or an ion with only water's ligands, usually has the mean of two or three independent searches. Any CCSD(T) value with outer waters is ωB97M-V's, plus what CCSD(T) changes in the reaction without them, in which each proton is for this counted as H₃O⁺ less H₂O. There is none if a species has another form among the waters.", "free_energies": "All methods share the terms for nuclear motion: a rigid rotor with B3LYP-D4's unscaled harmonic vibrations, from differences of its forces, with Grimme's free-rotor entropy for modes under about 100 cm⁻¹. Small imaginary wavenumbers, which waters' nearly free turns often give, count as real. The terms include the spin's multiplicity and the symmetry number, which for a complex and its clusters is that of its donors on the nearest ideal polyhedron, halved if it's chiral and its ligand isn't. A linear complex has the whole molecule's, if that is larger. Other forms, conformers and orbital degeneracy aren't counted. Solutes are at 1 mol/L, and water is the pure liquid.", "energies": "Final energies are single points by PySCF, in the def2-TZVPD basis with density fitting, in SMD's continuum of water at 25 °C, with SMD18's radii for Br and I and at least 2 Å for each metal. Elements past Kr have def2's scalar-relativistic core potentials, and there is no other relativity, no spin–orbit coupling and no counterpoise correction. The second continuum is C-PCM, with 1.2 times the van der Waals radii (1.32 Å for H, and at least 2.4 Å for metals) and no surface tensions. The values in a vacuum are on the same structures. There most ions with two or more negative charges don't bind their last electrons, which only the basis holds in. CCSD(T) is a composite estimate of its basis limit in a vacuum, with ωB97M-V's solvation energy added: Hartree–Fock in quadruple zeta, MP2's correlation extrapolated from triple and quadruple zeta (both by PySCF), and Psi4's DLPNO-CCSD(T) less its local MP2 in triple zeta, with its normal cut-offs, but for a tight one on pairs and looser ones on triples. The bases are jun-cc-pV(n+d)Z for H, B to F and Al to Cl, cc-pwCVnZ for the d block, and aug-cc-pwCVnZ less its highest diffuse shell for the heavier p block, with core potentials from Cu on. The d block's outer cores and the heavier p block's d shells are correlated, and other cores are frozen. On 14 small reactions of ours, the local approximation was 0.014 eV (0.6% of their mean size) from canonical CCSD(T) on average, and at most 0.04 eV (3%), and bound every complex a little too weakly.", "water": "With outer waters, a water molecule's chemical potential is the step from (H₂O)₁₂ to (H₂O)₁₃, by the means of about 16 searches of each. Without them, it's that of one molecule in the continuum, at 55.34 mol/L.", "electrons": "The electron is at the standard hydrogen electrode, with H₂ gas at 1 bar calculated in the same method.", "properties": "Charges, spins and Wiberg's bond orders are of ωB97M-V's orbitals in SMD, in intrinsic atomic orbitals that are built on the free atoms' Hartree–Fock orbitals. The frontier levels are that calculation's too, where the lowest empty one is often a diffuse state, and the dipole is about the centre of mass.", "tests": "Of 464 species that were searched again with twice the starts, 13 came out over 14 kJ/mol lower with outer waters, which is 2.5 powers of ten in a constant, and 13 as much higher. The largest fall was 25 kJ/mol. Of 925 searches of outer waters on ions that had several, 1 ended over 25 kJ/mol above their middle one, or the lower of two. Such a stray is left out, but wouldn't be noticed in a complex with a ligand, which nearly always has only one. In 189 reactions with no outer waters, ωB97M-V/def2-QZVPPD was 2.9 kJ/mol from the main method on average (4.2% of their free energies' mean size). In 189 reactions with no outer waters, ωB97M-V by Psi4 was 0.9 kJ/mol from the main method on average (1.3% of their free energies' mean size).", "runs": "The runs below include those on rival forms, whose warnings needn't apply to the forms that are used."}, "results": [{"model": "with 12 outer waters", "equation": "[Pt(OH)₃(H₂O)₃]⁺ + 2 H⁺ + 2 e⁻ ⇌ [Pt(OH)(H₂O)₃]⁺ + 2 H₂O", "known_error": "Against 76 potentials that were measured, or follow from measured constants, ωB97M-V's values with 12 outer waters were 0.20 V off on average (34% of their mean size), with a mean error of +0.12. The other methods' average misses were: PBE0-D3(BJ) 0.19, r²SCAN-D4 0.31, CCSD(T) 0.08 (on 12). Between like-charged cases that differ only in the ion or the ligand, the 104 changes were off by 35% of their measured mean size, and 96% of the 83 of 0.2 V or more had the right sign. Within one oxidation state, the 46 changes were off by 14% of their measured mean size, and 100% of the 35 of 0.2 V or more had the right sign. The check of ωB97M-V, whose marks were 0.3 V, 50% and 85%, was passed. For the 6 with this case's charges, the mean error was +0.16, with a standard deviation of 0.28. For the 47 with only water's ligands, the mean error was +0.14, with a standard deviation of 0.27. Too few have this ion to give an error for those.", "scatter": "Independent searches of one solute's outer waters scatter by about 6 kJ/mol, which here is a standard deviation of about 0.02 in the value.", "standard potential against the hydrogen electrode, in V": {"ωB97M-V": 0.95, "PBE0-D3(BJ)": 0.94, "r²SCAN-D4": 0.67, "CCSD(T)": 0.91}, "agreement": "The 4 methods agree in sign, and span 0.28, or 29% of ωB97M-V's value. They share the structures and the model of the water, whose errors aren't in that spread."}, {"model": "with no outer waters", "equation": "[Pt(OH)₃(H₂O)₃]⁺ + 2 H⁺ + 2 e⁻ ⇌ [Pt(OH)(H₂O)₃]⁺ + 2 H₂O", "known_error": "Against 76 potentials that were measured, or follow from measured constants, ωB97M-V's values with no outer waters were 0.47 V off on average (83% of their mean size), with a mean error of +0.43. The other methods' average misses were: PBE0-D3(BJ) 0.36, r²SCAN-D4 0.27, LC-ωPBE-D3(BJ) 0.44, CCSD(T) 0.29 (on 12). Between like-charged cases that differ only in the ion or the ligand, the 104 changes were off by 29% of their measured mean size, and 99% of the 83 of 0.2 V or more had the right sign. Within one oxidation state, the 46 changes were off by 18% of their measured mean size, and 100% of the 35 of 0.2 V or more had the right sign. The check of ωB97M-V, whose marks were 0.3 V, 50% and 85%, was missed. For the 6 with this case's charges, the mean error was +0.26, with a standard deviation of 0.21. For the 47 with only water's ligands, the mean error was +0.43, with a standard deviation of 0.37. Too few have this ion to give an error for those.", "standard potential against the hydrogen electrode, in V": {"ωB97M-V": 1.08, "PBE0-D3(BJ)": 1.02, "r²SCAN-D4": 0.75, "LC-ωPBE-D3(BJ)": 1.07, "CCSD(T)": 1.05}, "agreement": "The 5 methods agree in sign, and span 0.33, or 31% of ωB97M-V's value. They share the structures and the model of the water, whose errors aren't in that spread.", "in_another_continuum": {"ωB97M-V in C-PCM": 1.11}}], "change_per_unit_of_pH_V": -0.059, "free_energy's_parts_kJ_per_mol, with H₂ as the reductant": {"ωB97M-V energy in a vacuum": -153.5, "ωB97M-V SMD solvation": -44.9, "B3LYP-D4 nuclear motion, with spin and symmetry": -10.7, "total with no outer waters": -209.1, "ωB97M-V change to the model with outer waters": 26.0, "total with 12 outer waters": -183.1}, "species": [{"species": "[Pt(OH)₃(H₂O)₃]⁺", "spin": "singlet", "spins_tried": ["singlet"], "coordination_number": 6, "shape": "octahedral", "opposite_each_other": ["H₂O and OH", "H₂O and OH", "H₂O and OH"], "bonds_to_the_centre": [{"donor": "OH", "B3LYP-D4_lengths_Å": [1.953, 1.954, 1.954], "ωB97M-V_bond_orders": [0.62, 0.62, 0.62]}, {"donor": "H₂O", "B3LYP-D4_lengths_Å": [2.106, 2.107, 2.108], "ωB97M-V_bond_orders": [0.27, 0.27, 0.27]}], "ωB97M-V_charges_e": {"Pt": 1.74, "OH, on average": -0.46, "H₂O, on average": 0.21}, "most_positive_proton": {"on": "O", "ωB97M-V_charge_e": 0.453, "B3LYP-D4_bond_length_Å": 0.976}, "ωB97M-V_levels_eV": {"highest filled": -10.622, "lowest empty": -0.061}, "ωB97M-V_dipole_D": 7.18, "ωB97M-V_SMD_solvation_energy_kJ_per_mol": -363.9, "CCSD_T1_diagnostic": 0.0172, "B3LYP-D4_zero_point_energy_kJ_per_mol": 310.9, "symmetry_number": 3, "searched": {"relaxations by the learned potential": 264, "constitutions ranked by DFT": 5, "forms that DFT began to relax": 5}, "B3LYP-D4_harmonic_wavenumbers_cm⁻¹": "71 116 147 160 161 174 202 207 211 228 232 238 246 257 304 419 420 424 618 620 622 667 674 682 803 812 832 1036 1046 1062 1588 1594 1595 3681 3682 3685 3734 3734 3735 3750 3751 3755", "B3LYP-D4_atoms_Å": "Pt 0.000 0.000 0.000; O 1.617 0.987 0.476; O -1.789 -1.014 -0.468; O 0.791 -1.762 0.842; O -0.827 0.482 1.876; O -0.796 1.607 -0.775; O 0.764 -0.513 -1.724; H 1.027 -2.415 0.157; H -1.756 -1.356 -1.381; H -0.117 2.298 -0.691; H 0.518 0.198 -2.342; H -0.144 0.755 2.518; H 2.227 0.864 -0.272; H -1.930 -1.792 0.103; H -1.426 1.247 1.789; H 1.620 -1.571 1.321", "its_clusters_with_outer_waters": [{"hydrogen_bonds_given_to_the_outer_waters": 7, "hydrogen_bonds_taken_from_them": 4, "ωB97M-V_charge_on_them_e": 0.37, "B3LYP-D4_bonds_to_the_centre_Å": {"OH": [1.969, 1.985, 1.989], "H₂O": [2.06, 2.061, 2.076]}, "ωB97M-V_chemical_potential_less_that_with_no_outer_waters_kJ_per_mol": -55.6}, {"hydrogen_bonds_given_to_the_outer_waters": 8, "hydrogen_bonds_taken_from_them": 6, "ωB97M-V_charge_on_them_e": 0.32, "B3LYP-D4_bonds_to_the_centre_Å": {"OH": [1.982, 1.986, 1.987], "H₂O": [2.054, 2.062, 2.07]}, "ωB97M-V_chemical_potential_less_that_with_no_outer_waters_kJ_per_mol": -57.9}, {"hydrogen_bonds_given_to_the_outer_waters": 9, "hydrogen_bonds_taken_from_them": 5, "ωB97M-V_charge_on_them_e": 0.37, "B3LYP-D4_bonds_to_the_centre_Å": {"OH": [1.983, 1.984, 1.989], "H₂O": [2.059, 2.063, 2.071]}, "ωB97M-V_chemical_potential_less_that_with_no_outer_waters_kJ_per_mol": -55.0}], "the_first_cluster's_B3LYP-D4_atoms_Å": "Pt 0.000 0.000 0.000; O 1.288 1.489 -0.023; O -1.469 -1.466 -0.031; O 1.236 -1.324 0.980; O -0.615 0.563 1.885; O -1.293 1.211 -0.895; O 0.616 -0.601 -1.793; H 1.658 -2.038 0.400; H -1.158 -2.248 -0.559; H -0.793 2.008 -1.142; H 0.215 0.012 -2.432; H 0.108 1.044 2.420; H 2.212 1.163 -0.064; H -1.750 -1.787 0.893; H -1.414 1.154 1.821; H 1.979 -0.869 1.506; O 3.241 -1.096 -2.006; H 3.545 -1.088 -2.926; H 2.279 -0.834 -2.026; O 0.530 4.021 0.296; H 0.836 3.088 0.137; H 0.969 4.555 -0.382; O 1.364 4.317 2.860; H 2.266 4.672 2.874; H 1.101 4.310 1.903; O -4.116 -0.152 2.582; H -4.976 -0.356 2.184; H -3.751 0.588 2.045; O 0.660 1.233 5.980; H 1.098 0.441 6.330; H -0.286 1.070 6.121; O -2.362 -2.205 2.281; H -3.012 -1.472 2.452; H -1.696 -2.124 2.981; O 3.090 -0.115 2.332; H 2.535 0.606 2.716; H 3.562 0.284 1.569; O 4.009 0.717 -0.138; H 3.882 0.070 -0.877; H 4.594 1.410 -0.476; O -2.829 1.861 1.191; H -2.947 2.815 1.317; H -2.404 1.738 0.298; O 1.233 1.650 3.326; H 1.032 1.509 4.284; H 1.323 2.631 3.197; O 2.301 -3.219 -0.493; H 1.490 -3.469 -0.985; H 2.793 -2.641 -1.119; O -0.223 -3.155 -1.727; H -0.659 -3.568 -2.487; H 0.090 -2.264 -2.028"}, {"species": "[Pt(OH)(H₂O)₃]⁺", "spin": "singlet", "spins_tried": ["singlet"], "coordination_number": 4, "shape": "square planar", "opposite_each_other": ["H₂O and H₂O", "H₂O and OH"], "bonds_to_the_centre": [{"donor": "OH", "B3LYP-D4_lengths_Å": [1.974], "ωB97M-V_bond_orders": [0.57]}, {"donor": "H₂O", "B3LYP-D4_lengths_Å": [2.048, 2.048, 2.109], "ωB97M-V_bond_orders": [0.36, 0.36, 0.28]}], "ωB97M-V_charges_e": {"Pt": 0.91, "OH": -0.56, "H₂O, on average": 0.22}, "most_positive_proton": {"on": "O", "ωB97M-V_charge_e": 0.454, "B3LYP-D4_bond_length_Å": 0.976}, "ωB97M-V_levels_eV": {"highest filled": -9.668, "lowest empty": 0.539}, "ωB97M-V_dipole_D": 8.51, "ωB97M-V_SMD_solvation_energy_kJ_per_mol": -347.3, "CCSD_T1_diagnostic": 0.0163, "B3LYP-D4_zero_point_energy_kJ_per_mol": 236.4, "symmetry_number": 2, "searched": {"relaxations by the learned potential": 264, "constitutions ranked by DFT": 4, "forms that DFT began to relax": 5}, "B3LYP-D4_harmonic_wavenumbers_cm⁻¹": "76 88 145 149 162 177 196 201 214 418 463 475 585 621 661 683 765 784 834 942 1588 1596 1596 3675 3680 3713 3747 3748 3764 3781", "B3LYP-D4_atoms_Å": "Pt 0.000 0.000 0.000; O 0.930 1.082 -1.364; O -0.916 -1.225 1.452; O -0.144 -1.524 -1.361; O 0.225 1.509 1.367; H -0.626 1.923 1.600; H -0.594 -1.045 2.354; H 0.260 1.651 -1.776; H 0.248 -1.241 -2.210; H 0.775 2.224 0.992; H -1.070 -1.759 -1.561; H -1.881 -1.099 1.490", "its_clusters_with_outer_waters": [{"hydrogen_bonds_given_to_the_outer_waters": 7, "hydrogen_bonds_taken_from_them": 4, "ωB97M-V_charge_on_them_e": 0.37, "B3LYP-D4_bonds_to_the_centre_Å": {"OH": [2.009], "H₂O": [2.049, 2.051, 2.081]}, "ωB97M-V_chemical_potential_less_that_with_no_outer_waters_kJ_per_mol": -41.8}, {"hydrogen_bonds_given_to_the_outer_waters": 7, "hydrogen_bonds_taken_from_them": 3, "ωB97M-V_charge_on_them_e": 0.33, "B3LYP-D4_bonds_to_the_centre_Å": {"OH": [2.004], "H₂O": [2.046, 2.048, 2.08]}, "ωB97M-V_chemical_potential_less_that_with_no_outer_waters_kJ_per_mol": -50.1}, {"hydrogen_bonds_given_to_the_outer_waters": 6, "hydrogen_bonds_taken_from_them": 4, "ωB97M-V_charge_on_them_e": 0.37, "B3LYP-D4_bonds_to_the_centre_Å": {"OH": [2.016], "H₂O": [2.034, 2.06, 2.065]}, "ωB97M-V_chemical_potential_less_that_with_no_outer_waters_kJ_per_mol": -52.9}], "the_first_cluster's_B3LYP-D4_atoms_Å": "Pt 0.000 0.000 0.000; O 0.859 0.929 -1.560; O -0.924 -1.002 1.572; O -0.139 -1.748 -1.062; O 0.069 1.714 1.121; H -0.659 2.330 0.804; H -0.782 -0.512 2.431; H 0.188 1.558 -1.900; H 0.330 -1.656 -1.943; H 0.950 2.215 1.083; H -1.110 -1.891 -1.270; H -1.919 -0.960 1.382; O -1.965 3.076 0.156; H -1.815 2.938 -0.818; H -2.022 4.035 0.288; O -3.449 -0.969 0.956; H -3.813 -0.050 1.036; H -3.883 -1.562 1.616; O -1.395 2.446 -2.392; H -1.960 1.688 -2.701; H -1.425 3.107 -3.100; O -4.114 -2.885 2.774; H -3.210 -3.269 2.672; H -4.721 -3.578 2.473; O -2.860 0.314 -3.197; H -3.798 0.521 -3.329; H -2.853 -0.462 -2.587; O -2.744 -1.849 -1.479; H -3.109 -1.581 -0.594; H -3.198 -2.668 -1.730; O 2.363 2.948 1.135; H 2.263 3.911 1.100; H 2.786 2.692 0.270; O -0.373 0.585 3.641; H -0.203 1.250 2.941; H -1.137 0.922 4.135; O -1.466 -3.669 2.434; H -1.111 -2.831 2.072; H -1.329 -4.322 1.731; O 3.254 1.972 -1.201; H 3.417 2.616 -1.907; H 2.345 1.590 -1.391; O -4.204 1.634 0.972; H -4.469 1.993 1.833; H -3.420 2.168 0.702; O 1.216 -1.066 -3.237; H 0.667 -0.970 -4.030; H 1.135 -0.194 -2.746"}], "run_times": ["a search by a learned potential (OrbMol-v2, with a cheap continuum), with single points by B3LYP-D4 in C-PCM water in PySCF, 3 runs (3 to 16 atoms): 18 to 108 s each on 8 vCPUs (AMD EPYC).", "relaxation of the likeliest forms by B3LYP-D4 in C-PCM water, in PySCF (16 atoms): 371 s on 8 vCPUs (AMD EPYC).", "a search by a learned potential (OrbMol-v2, with a cheap continuum), with single points and forces by B3LYP-D4 in C-PCM water in PySCF, 2 runs (12 to 16 atoms): 141 to 226 s each on 8 vCPUs (AMD EPYC).", "relaxation of the likeliest forms by B3LYP-D4 in C-PCM water, in PySCF, 2 runs (3 to 12 atoms): 17 to 167 s each on 4 vCPUs (AMD EPYC, Intel Xeon).", "vibrations by B3LYP-D4 in C-PCM water, in PySCF, 3 runs (2 to 12 atoms): 5 to 324 s each on 4 vCPUs (AMD EPYC).", "def2-TZVPD single points in PySCF, in four functionals in SMD water, and in ωB97M-V also in C-PCM and a vacuum, 8 runs (2 to 16 atoms): 5 to 306 s each on 4 vCPUs (AMD EPYC).", "vibrations by B3LYP-D4 in C-PCM water, in PySCF (16 atoms): 192 s on 16 vCPUs (Intel Xeon).", "a search of outer waters by a learned potential (OrbMol-v2, with a cheap continuum), 6 runs (48 to 52 atoms): 861 to 1,007 s each on 32 vCPUs (AMD EPYC).", "relaxation with outer waters by B3LYP-D4 in C-PCM water, in PySCF, 6 runs (48 to 52 atoms): 438 to 830 s each on 16 vCPUs (AMD EPYC, Intel Xeon).", "vibrations with outer waters by B3LYP-D4 in C-PCM water, in PySCF, 12 runs (48 to 52 atoms): 1,028 to 3,571 s each on 32 vCPUs (AMD EPYC, Intel Xeon).", "def2-TZVPD single points in PySCF, in three functionals in SMD water, 6 runs (48 to 52 atoms): 753 to 1,207 s each on 16 vCPUs (AMD EPYC, Intel Xeon).", "relaxation by B3LYP-D4 in C-PCM water, in PySCF (2 atoms): 17 s on 4 vCPUs (AMD EPYC)."]}